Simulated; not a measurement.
{"formula": "SrAuSi3", "space_group": "I4mm", "property": "Mössbauer parameters", "of": {"nucleus": "197Au"}, "method": {"name": "r²SCAN", "program": "dft", "known_error": "Those of linear gold(I) were 11 to 38% too small, and those of square-planar gold(III) up to 1.9 mm/s off, most of all where the measured one is near zero."}, "notes": ["Spin–orbit coupling is left out, which can move the gradients at and beside Au. In our tests it moved some heavy elements' by next to nothing, and Bi's in Bi₂Se₃ by over half.", "The line was fitted to shifts from −1.47 to +2.45 mm/s, so one outside that range may be further off."], "values": {"sites": {"Au": {"isomer_shift_mm_per_s": null, "quadrupole_splitting_mm_per_s": -0.66, "Vzz_1e21_V_per_m2": -6.24, "asymmetry": 0, "Vzz_axis": "along c (towards a neighbouring Si)"}}}, "structure": {"cell": {"a": 4.42, "c": 9.936}, "sites": [["Sr", "2a", 0, 0, 0], ["Au", "2a", 0, 0, 0.3656], ["Si", "2a", 0, 0, 0.6195], ["Si", "4b", 0, 0.5, 0.2431]], "relaxed_in": "r²SCAN", "starting_structure": "a calculated one from the Materials Project"}, "ground_state": {"method": "r²SCAN", "program": "dft", "energy_above_hull_meV_per_atom": 77, "magnetic_order": "none"}, "notes_on_the_results": {"notes": ["The parameters are for atoms at rest. Velocities are for the γ ray of 77.3 keV. The splitting has the sign of eQVzz, for the ground level's tabulated quadrupole moment Q of +547 mb (Stone, IAEA, INDC(NDS)-0833, 2021).", "At Au the isomer shift comes out as +3.68 mm/s.", "By Löwdin's projections in the DFT code, Au's d orbitals hold 9.48 electrons, and dxy + dx²−y² − (dxz + dyz)/2 − dz² is −0.03, with z along the axis of Vzz. These counts move charge from anions to cations, so they compare only between sites with like neighbours, and to about 0.03 electron. A positive imbalance makes Vzz more positive, but uneven p orbitals, which aren't counted, often outweigh it.", "The isomer shift is against a source in Pt, from the density at the nucleus by a straight line that is fitted to the measured shifts of 12 sites. It misses those by nearly a fifth of their range, so the shift isn't given as a value."]}, "run_times": {"this_property": ["r²SCAN single point with electric field gradients (5 atoms, 4,500 k-points): 64 s on 4 vCPUs (Intel Xeon).", "r²SCAN single point with electric field gradients on a coarser k-mesh as a check (5 atoms, 2,025 k-points): 31 s on 4 vCPUs (Intel Xeon).", "r²SCAN single point (5 atoms, 972 k-points): 8 s on 4 vCPUs (AMD EPYC).", "Together these used 6.9 vCPU-minutes."]}}